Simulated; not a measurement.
{"formula": "NaRhF4", "space_group": "P2_1/c", "property": "spin–orbit splittings at the band edges", "method": {"name": "r²SCAN with spin–orbit coupling", "program": "dft", "known_error": "In our tests on 11 semiconductors with no atom heavier than tellurium, r²SCAN's split-off energies were typically 5% under the measured ones (in Carrier and Wei, arXiv:cond-mat/0403409), while its gaps are usually too narrow, and its spin splittings have had only one test against measurement (Sakano et al., arXiv:1205.3005)."}, "notes": ["The bands, and so the gap, were made self-consistent with spin–orbit coupling, with no atom moved.", "The crystal has an inversion, which with time reversal keeps every level twofold, so no band's spins are split.", "Coordinates of k are in the reciprocal axes of the conventional cell.", "The remaining notes are on the crystal's structure and ground state.", "In our tests on compounds of Rh, Ir, Pd, Pt or Au with oxygen or a halogen, the gap in r²SCAN was typically 30 to 50% narrower than HSE06's, which may itself be too wide."], "values": {"r²SCAN_gap_without_the_coupling_eV": 1.54, "r²SCAN_gap_with_the_coupling_eV": 1.51, "valence_top_at": "near k = (0.5, 0.17, 0)", "conduction_bottom_at": "near k = (0.5, 0.33, 0)", "valence_spin_splitting_meV": 0, "valence_spin_splitting_coefficient_α_eV_Å": 0, "conduction_spin_splitting_meV": 0, "conduction_spin_splitting_coefficient_α_eV_Å": 0}, "structure": {"cell": {"a": 7.804, "b": 5.406, "c": 7.381, "beta": 98.71}, "sites": [["Na", "4e", 0.1504, 0.231, 0.3708], ["Rh", "4e", 0.3359, 0.7413, 0.2009], ["F", "4e", 0.1151, 0.569, 0.1923], ["F", "4e", 0.2105, 0.037, 0.1131], ["F", "4e", 0.3333, 0.6091, 0.9487], ["F", "4e", 0.438, 0.0832, 0.8057]], "relaxed_in": "r²SCAN", "starting_structure": "a guess, made by putting other elements into another crystal's structure, and relaxing or resizing it with learned potentials"}, "ground_state": {"method": "r²SCAN", "program": "dft", "energy_above_hull_meV_per_atom": 0, "magnetic_order": "none"}, "notes_on_the_results": {"notes": ["Without the coupling, neither edge is a threefold level that lies clear of the other bands, so no split-off energy is given."]}, "run_times": {"this_property": ["r²SCAN+SOC single point with band energies (24 atoms, 32 k-points, with a search for the band edges over many further k-points): 18 s on 16 vCPUs (Intel Xeon)."]}}